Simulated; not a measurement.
{"formula": "NaPaTiO5", "space_group": "C2/c", "property": "relaxed structure and formation energy", "method": {"name": "r²SCAN", "program": "dft", "known_error": "On compounds of Pa to Cm in our tests, with or without rVV10, it missed over 50 measured formation enthalpies by 0.07 to 0.08 eV per atom and 147 volumes by 2.2% on average. Its competing phases and elements may have used any of our builds. Put on one zero, their energies agreed within 0.13 meV per atom in nine of ten, but about one magnetic run in fifty ended in another state."}, "notes": ["DFT took every step of the relaxation. No distortion of lower symmetry was looked for, except any that an order of spins or orbitals brings, so the crystal may be unstable against one.", "The values with spin–orbit coupling rest on a further run, with no atom moved. All the others leave it out. With Pa to Cm we haven't tested the coupling's effect on the formation energy against measurement, and it can differ much between functionals and between programs.", "The hull is built from a list of measured and predicted phases of these elements, in the same method. Most of those were relaxed by a learned potential and then loosely by DFT, which in a few left the potential's cell as it was.", "In our tests the cohesive energies of 22 transition metals missed by 0.4 eV per atom on average, and a compound carries its elements' errors in proportion.", "In our tests the cohesive energies of Th to Cm missed by up to 1 eV per atom.", "A label such as O1 counts that element's sites, in the structure's order.", "Our list of phases has no other structure of this formula, so none was compared.", "Few compounds of Pa have been made, so a missing competing phase is likelier than usual.", "Protactinium has no stable isotope, so this crystal is radioactive.", "Where empty 5f levels set the gap, that in r²SCAN can be far narrower than a hybrid functional's, and we haven't tested it against measurement.", "With spin–orbit coupling a gap in r²SCAN is usually too narrow, so it needn't be nearer the real one than the gap without."], "structure": {"cell": {"a": 7.94, "b": 9.229, "c": 8.07, "beta": 117.16}, "sites": [["Na", "4e", 0, 0.3224, 0.25], ["Pa", "4a", 0, 0, 0], ["Ti", "4e", 0, 0.6582, 0.25], ["O", "4e", 0, 0.0737, 0.25], ["O", "8f", 0.0434, 0.2281, 0.5883], ["O", "8f", 0.1935, 0.4668, 0.873]], "relaxed_in": "r²SCAN", "before_relaxation": {"source": "a calculated one from the Alexandria database", "space_group": "C2/c", "cell": {"a": 8.019, "b": 9.285, "c": 8.139, "beta": 117.28}, "sites": [["Na", "4e", 0, 0.3224, 0.25], ["Pa", "4a", 0, 0, 0], ["Ti", "4e", 0, 0.6587, 0.25], ["O", "4e", 0, 0.072, 0.25], ["O", "8f", 0.0408, 0.2275, 0.5865], ["O", "8f", 0.1947, 0.4662, 0.8707]]}}, "values": {"formation_energy_eV_per_atom": -3.294, "energy_above_hull_meV_per_atom": 73, "cohesive_energy_eV_per_atom": 6.59, "band_gap_eV": 3.83, "gap_is_direct": false, "least_direct_gap_eV": 3.84, "density_g_per_cm3": 4.82, "volume_Å3_per_atom": 16.44, "magnetic_order": "none", "formation_energy_with_spin_orbit_eV_per_atom": -3.309, "band_gap_with_spin_orbit_eV": 3.53, "least_direct_gap_with_spin_orbit_eV": 3.54, "dimensions_of_bonding": 3, "is_polar": false, "nearest_neighbours_Å": {"Ti–O": 1.81, "Pa–O": 2.13, "Na–O": 2.3}, "neighbours": {"Na": "5 O (1 at 2.30, 2 at 2.40 and 2 at 2.73 Å) [2 more O at 3.28 Å]", "Pa": "6 O (2 at 2.13, 2 at 2.19 and 2 at 2.20 Å) [PaO₆ octahedron, angles 86 to 94°]", "Ti": "4 O (2 at 1.81 and 2 at 1.83 Å) [TiO₄ tetrahedron, angles 101 to 112°]", "O1": "2 Pa at 2.13 Å and 1 Na at 2.30 Å", "O2": "1 Ti at 1.83 Å, 1 Pa at 2.20 Å and 1 Na at 2.73 Å", "O3": "1 Ti at 1.81 Å, 1 Pa at 2.19 Å and 1 Na at 2.40 Å"}, "shortest_distances_of_other_pairs_Å": {"Na–Ti": 3.1, "Na–Pa": 3.6, "Pa–Ti": 3.74}, "lowest_mixture_of_other_formulas": [{"formula": "NaPa3O8", "space_group": "C2/m", "share_of_atoms": 0.5, "formation_energy_eV_per_atom": -3.708, "structure_is_from": "our own calculations"}, {"formula": "Na4Ti5O12", "space_group": "P-3", "share_of_atoms": 0.375, "formation_energy_eV_per_atom": -2.984, "structure_is_from": "the Materials Project"}, {"formula": "Na2Ti6O13", "space_group": "C2/m", "share_of_atoms": 0.125, "formation_energy_eV_per_atom": -3.157, "structure_is_from": "the Materials Project"}], "energy_above_that_mixture_meV_per_atom": 73}, "notes_on_the_results": {"notes": ["Through its 5 O, Na shares edges with 2 Pa and 1 Ti, and corners with 2 Pa and 2 Ti. Through its 6 O, Pa shares edges with 2 Na, and corners with 2 Na, 2 Pa (Pa–O–Pa 143°) and 4 Ti. Through its 4 O, Ti shares an edge with 1 Na, and corners with 2 Na and 4 Pa.", "The formation energy is relative to bcc Na, tetragonal Pa, ω-Ti (lower in r²SCAN than its usual form) and O₂ molecules.", "No moments survive from a start with parallel spins.", "The band gap is indirect, from the zone-boundary point k = (0, 1, 0) to Γ. The least direct gap lies at the zone-boundary point k = (0, 1, 0). Here k is in the reciprocal axes of the conventional cell."]}, "run_times": {"relaxation_and_ground_state": ["The learned potential PET-MAD, first guess at the structure, which DFT may not use (16 atoms): 21 s on 4 vCPUs (AMD EPYC).", "r²SCAN single point, 3 runs (16 atoms): from 11 s (30 k-points) to 21 s (36 k-points, spin-polarised) on 4 vCPUs (Intel Xeon), summing to 53 s.", "r²SCAN single point, 2 runs (16 atoms): 4 s (144 k-points) and 12 s (160 k-points) on 16 vCPUs.", "r²SCAN relaxation, 3 runs (16 atoms): from 8 s (36 k-points, 5 steps) to 16 s (45 k-points, 9 steps) on 16 vCPUs (Intel Xeon), summing to 36 s.", "r²SCAN single point with band energies (16 atoms, 36 k-points, bands at 75 k-points): 4 s on 16 vCPUs (AMD EPYC).", "r²SCAN single point with band energies (16 atoms, 36 k-points, bands at 34 k-points): 11 s on 4 vCPUs (Intel Xeon).", "r²SCAN+SOC single point with band energies, 2 runs (16 atoms, 30 k-points): 14 s (with a search for the band edges over many further k-points) and 18 s (bands at 11 k-points) on 16 vCPUs.", "Together these used 29 vCPU-minutes."]}}